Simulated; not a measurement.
{"compound": "Cu(tmeda)(C6F12O3)", "formula": "C12H16CuF12N2O3", "g_per_mol": 527.8, "ligands_with_charges_guessed_from_their_bond_lengths": {"tmeda": "CN(C)CCN(C)C, bound by 2 N", "C6F12O3": "[O-]C(OC([O-])(C(F)(F)F)C(F)(F)F)(C(F)(F)F)C(F)(F)F, bound by 2 O"}, "crystal": "The start is a measured structure (at 293 K, Hynes et al., 1996, doi:10.1107/S0108270196005811; COD 2005352). As it's used here, it's in P1 and is made of molecules, with 2 C12H16CuF12N2O3 in a primitive cell.", "method": "Plane-wave PAW DFT in VASP 6.6.1, at 520 eV, without spin–orbit coupling. rev-vdW-DF2 relaxed the crystal, with its cell and in its starting symmetry unless a mode at Γ proved clearly unstable, and the free molecule. r²SCAN-D4, r²SCAN+rVV10 and, in all but the dearest crystals, PBE0-D4 are single points on those structures. The compound is taken to stay this crystal and to evaporate whole: melting, other crystal forms, the loss of a ligand and decomposition weren't calculated, so a value doesn't show that it can be sublimed. Each molecule is in a cube that keeps it over 9 Å from its images, with a dipole correction. The crystal's k-mesh is 2×2×2 for its energies, in a primitive cell of 8.8×9.8×12.1 Å. PBE0's exact exchange is cut off at 7 Å in both phases. No larger or smaller molecule was tried in the vapour. Its vibrations weren't calculated, so it has no vapour pressure, and the crystal's stability is untested.", "known_errors": ["In a check against measurements, rev-vdW-DF2 met our marks for enthalpies and temperatures, but missed our mark for changes between like compounds. They're mostly halides, carbonyls, cyclopentadienyls and β-diketonates, with no amide or alkoxide. Some vibrations, single points and gases' shapes were redone after its first scores.", "On 69 measured crystals the enthalpy's mean error was 13% in rev-vdW-DF2, 13% in r²SCAN-D4, 19% in r²SCAN+rVV10 and 11% in PBE0-D4, with biases of +8%, +3%, +17% and +3%. Part of that is the measurements', as two of one compound differ by 13% on average, in the 39 that have several. In rev-vdW-DF2 the change between 92 like pairs was off by 14 kJ/mol (81% of its mean size), with the right sign in 40 of the 53 changes of 10 kJ/mol or more.", "On 29, the kelvins at which a measured pressure is reached were off by 8%, 12%, 8% and 12%, in that order of methods, and the pressures by a mean 1.0, 1.6, 1.0 and 1.7 powers of ten. For the 16 metal-organics, hypothetical packings included, log10 of the calculated pressure over the measured one averaged +1.2, +1.9, +0.1 and +2.4, and 9 M(acac)3's entropies of sublimation were 12 to 20% too high, which r²SCAN+rVV10's high enthalpies offset.", "Hypothetical packings were off by 24% in 25 enthalpies and 15% in 6 temperatures, in rev-vdW-DF2. The worst temperature, ZrBr4's, was off by -44%.", "A second DFT program, our DFT code, repeated 44 early crystals' static energies on the same structures. It differed by a mean 1.5% in r²SCAN+rVV10, but was always lower in rev-vdW-DF2: by 4 to 7% for compounds with carbon, and by up to 18% for halides.", "In small crystals, 680 eV (six tested) or finer grids (five) moved the static energies by 0.6% at most. Another 3 Å on the least vacuum and the mesh's least repeat (eleven) moved them by up to 0.3%, or 2% in SbI3. A larger cell for the vibrations moved six crystals' entropies by up to 1.6%, and their lowest optical modes by up to 7%, but in 39 whose first cell had forces of over 0.04 eV/Å it moved the entropy by up to 6%, and in 17 of those a low mode by 10 to 58%. ", "For a random 30 early molecules of over 35 atoms, a longer search of the gas's shapes, from another seed, gained at most 0.6 kJ/mol (0.3% of the static energy). "], "spin": {"net_unpaired_electrons": "1", "about": "The lowest that was found in r²SCAN, for the molecule in its starting shape. It's held in both phases, with the crystal's molecules parallel.", "others_in_kJ_per_mol_above_it": {"3": 538}}, "sublimation": [{"change": "Cu(tmeda)(C6F12O3), crystal → Cu(tmeda)(C6F12O3), gas", "static_energy_kJ_per_mol": {"rev-vdW-DF2": 146.9, "r²SCAN-D4": 140.6, "r²SCAN+rVV10": 164.8, "PBE0-D4": 128.0, "range": "36.8 kJ/mol, 25% of their mean size"}, "enthalpy_at_298_K_kJ_per_mol_guessed_as_2RT_less": {"rev-vdW-DF2": 142.0, "r²SCAN-D4": 135.7, "r²SCAN+rVV10": 159.8, "PBE0-D4": 123.0, "range": "36.8 kJ/mol, 26% of their mean size"}}], "parts_of_the_first_static_energy_kJ_per_mol": {"parting_the_rigid_molecules_in_rev-vdW-DF2": 153.3, "their_relaxing_in_the_gas_in_rev-vdW-DF2": -6.4, "the_D4_term_of_r²SCAN-D4": 62.0, "the_D4_term_of_PBE0-D4": 93.8}, "in_rev-vdW-DF2": {"mean_bonds_Å": {"measured": {"Cu–O": 1.893, "Cu–N": 2.017}, "relaxed_crystal": {"Cu–O": 1.931, "Cu–N": 2.04}, "gas": {"Cu–O": 1.898, "Cu–N": 2.058}}, "crystal": {"density_g_per_cm3": 1.897, "short_contacts_between_molecules_Å": {"F···H": 2.37, "F···C": 3.09, "F···F": 2.79, "Cu···F": 3.99}, "space_group": "P1", "hall_symbol": "P 1", "cell_Å_and_degrees": [8.839, 9.761, 12.137, 84.95, 69.72, 70.236], "fractional_sites": "Cu 0.0031 0.9904 0.0012; Cu 0.4811 0.9567 0.4840; F 0.6734 0.7747 0.9003; F 0.8691 0.5583 0.8640; F 0.7467 0.6520 0.0442; F 0.1375 0.8635 0.7660; F 0.1330 0.6553 0.7148; F 0.9156 0.8551 0.7286; F 0.9992 0.5676 0.1775; F 0.1646 0.6671 0.2166; F 0.9267 0.8050 0.1919; F 0.4178 0.5569 0.8620; F 0.4470 0.5809 0.0300; F 0.3228 0.4281 0.0113; F 0.5731 0.4054 0.6313; F 0.3735 0.3175 0.7407; F 0.6425 0.1946 0.7136; F 0.7414 0.3020 0.4006; F 0.8512 0.1059 0.4876; F 0.7325 0.0914 0.3598; F 0.1720 0.5140 0.4337; F 0.4120 0.3921 0.2994; F 0.1762 0.3511 0.3175; F 0.1519 0.1479 0.6386; F 0.0885 0.3845 0.6522; F 0.0014 0.2915 0.5375; O 0.0752 0.6457 0.9504; O 0.8696 0.8843 0.9745; O 0.1926 0.8149 0.9921; O 0.4151 0.3058 0.5097; O 0.5172 0.0725 0.5870; O 0.3695 0.1284 0.4123; N 0.8044 0.1780 0.0197; N 0.1365 0.1146 0.0234; N 0.6392 0.7707 0.5287; N 0.4135 0.8249 0.4018; C 0.8082 0.6845 0.9292; C 0.0348 0.7808 0.7794; C 0.0625 0.6803 0.1509; C 0.3393 0.5621 0.9798; C 0.9471 0.7582 0.9136; C 0.1627 0.6888 0.0158; C 0.6399 0.1607 0.0945; C 0.7989 0.2167 0.8999; C 0.1557 0.0848 0.1406; C 0.3076 0.0762 0.9313; C 0.8442 0.2875 0.0726; C 0.0328 0.2694 0.0164; C 0.5330 0.2806 0.6603; C 0.7175 0.1764 0.4498; C 0.2646 0.3803 0.3790; C 0.1354 0.2721 0.5758; C 0.5407 0.1990 0.5516; C 0.3052 0.2579 0.4681; C 0.5607 0.7448 0.6547; C 0.8088 0.7822 0.5103; C 0.2256 0.8715 0.4336; C 0.4913 0.8365 0.2733; C 0.6553 0.6530 0.4510; C 0.4828 0.6741 0.4401; H 0.6432 0.1307 0.1833; H 0.6202 0.0739 0.0551; H 0.5346 0.2638 0.1006; H 0.7755 0.1295 0.8641; H 0.9209 0.2275 0.8421; H 0.6956 0.3207 0.9031; H 0.0298 0.1133 0.2100; H 0.2282 0.1496 0.1560; H 0.2239 0.9680 0.1435; H 0.2942 0.0930 0.8439; H 0.3782 0.1455 0.9421; H 0.3778 0.9612 0.9388; H 0.8114 0.2689 0.1675; H 0.7643 0.3988 0.0615; H 0.0678 0.3430 0.0597; H 0.0639 0.2967 0.9230; H 0.5399 0.8400 0.7069; H 0.6469 0.6470 0.6813; H 0.4381 0.7287 0.6710; H 0.7922 0.8716 0.5667; H 0.8682 0.8041 0.4179; H 0.8915 0.6793 0.5337; H 0.1660 0.8686 0.5292; H 0.1899 0.7986 0.3898; H 0.1804 0.9836 0.4057; H 0.6311 0.8004 0.2469; H 0.4455 0.9511 0.2507; H 0.4549 0.7684 0.2255; H 0.7484 0.6600 0.3646; H 0.7063 0.5451 0.4851; H 0.3910 0.6600 0.5251; H 0.4939 0.5929 0.3773"}, "gas": {"Cu(tmeda)(C6F12O3)": {"search": "The learned potential OrbMol-v2 relaxed 16 shaken starts, with any groups turned, and no other isomer tried. DFT relaxed the shape that it has in the crystal's start, and the potential's lowest. They ended within 0.3 kJ/mol.", "ligand_atoms_at_bonding_distance": "Cu has 2 N and 2 O", "dipole_D_in_r²SCAN": 14.63, "structure_Å": "Cu 1.058 1.071 0.125; F -1.692 -0.706 3.366; F -2.893 -1.863 1.938; F -0.780 -2.364 2.263; F -1.786 1.679 -0.130; F -3.440 0.296 0.270; F -2.542 1.444 1.913; F 0.390 -3.383 -0.629; F 1.703 -2.293 -2.011; F 1.686 -1.781 0.119; F -2.072 -0.522 -2.599; F -0.281 -1.291 -3.598; F -1.571 -2.656 -2.464; O -1.206 -1.220 -0.142; O -0.024 0.174 1.401; O 0.335 0.141 -1.365; N 2.020 2.058 1.653; N 2.197 2.210 -1.157; C -1.659 -1.338 2.160; C -2.268 0.758 0.762; C 0.884 -2.160 -0.925; C -1.048 -1.402 -2.479; C -1.191 -0.363 1.017; C -0.220 -1.066 -1.183; C 2.459 1.105 2.695; C 1.045 3.009 2.233; C 3.227 1.314 -1.730; C 1.362 2.763 -2.245; C 3.176 2.751 1.037; C 2.792 3.290 -0.334; H 3.156 0.378 2.257; H 1.580 0.568 3.072; H 2.960 1.641 3.523; H 0.183 2.441 2.605; H 0.693 3.714 1.467; H 1.508 3.577 3.062; H 3.845 0.880 -0.933; H 3.878 1.875 -2.427; H 2.722 0.500 -2.263; H 0.576 3.400 -1.817; H 1.981 3.361 -2.941; H 0.889 1.931 -2.781; H 3.992 2.019 0.946; H 3.539 3.569 1.688; H 3.673 3.731 -0.838; H 2.039 4.086 -0.236"}}}, "run_times": ["r²SCAN single point on a molecule, to choose its spin, in VASP, 2 runs (46 atoms): 223 to 407 s each on 16 vCPUs (AMD EPYC, Intel Xeon).", "rev-vdW-DF2 relaxation of a crystal and its cell in VASP (92 atoms): 6,323 s on 16 vCPUs (AMD EPYC).", "single points on a crystal, up to r²SCAN+rVV10, in VASP (92 atoms): 1,949 s on 16 vCPUs (AMD EPYC).", "single points on a crystal, up to PBE0, in VASP (92 atoms): 20,934 s on 32 vCPUs (AMD EPYC).", "rev-vdW-DF2 single point on a molecule in its crystal's shape, in VASP, 2 runs (46 atoms): 251 s each on 16 vCPUs (AMD EPYC).", "a search of a molecule's shapes, with the learned potential OrbMol-v2 (46 atoms): 86 s on 8 vCPUs (AMD EPYC).", "rev-vdW-DF2 relaxation of a molecule in VASP, 2 runs (46 atoms): 1,074 to 2,313 s each on 16 vCPUs (AMD EPYC).", "single points on a molecule, up to r²SCAN+rVV10, in VASP (46 atoms): 1,338 s on 16 vCPUs (AMD EPYC).", "single points on a molecule, up to PBE0, in VASP (46 atoms): 1,083 s on 16 vCPUs (AMD EPYC)."]}